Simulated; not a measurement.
{"formula": "TbPO4", "space_group": "I4_1/amd", "property": "the optical frequencies, with the atoms that move in each", "method": {"name": "lattice dynamics at Γ, starting from the crystal as relaxed in vdW-DF3-opt2", "program": "VASP 6.6.1", "run_in": "vdW-DF3-opt2", "as_run": ["VASP calculated the vibrations at Γ from displacements in vdW-DF3-opt2, for the relaxed crystal."], "in_general": "The harmonic frequencies at the zone centre of the primitive cell are calculated in the ground state's own method and magnetic order, for a metal or an insulator. They leave out the longitudinal shift, anharmonicity and the rest of the zone, so they can't show that a crystal is stable. Against 15 or more crystals' measurements, r²SCAN's and HSE06's highest frequency was typically 2 or 3% off, more if soft. Our DFT code gives the force constants, or VASP the forces on displaced atoms, from which our own scripts take them. The scripts impose the crystal's symmetry and the acoustic sum rule, and find the modes.", "caveats": ["Our PAW files hold the 4f electrons of Tb in the core, as those of a trivalent ion, so its 4f moments and levels are left out unless a method treats that shell by name."]}, "notes": ["VASP calculated the vibrations at Γ from displacements in vdW-DF3-opt2, for the relaxed crystal."], "structure": {"origin_choice": 2, "cell": {"a": 6.923, "c": 6.063}, "sites": [["Tb", "4a", 0, 0.75, 0.125], ["P", "4b", 0, 0.25, 0.375], ["O", "16h", 0, 0.0748, 0.2155]], "relaxed_in": "vdW-DF3-opt2", "starting_structure": "a measured one from the Crystallography Open Database"}, "values": {"lowest_optical_vibration_at_Γ_in_cm⁻¹": 102, "highest_vibration_at_Γ_without_the_longitudinal_shift_in_cm⁻¹": 1025}, "notes_on_the_results": {"notes": ["Optical vibrations at Γ in cm⁻¹, each with the element that has the largest share of its kinetic energy: 102 (100% O), 128 (×2, 66% Tb), 142 (92% Tb), 179 (×2, 67% O), 198 (×2, 50% O), 218 (100% O), 267 (54% O), 296 (×2, 73% O), 296 (66% O), 310 (100% O), 327 (×2, 94% O), 393 (100% O), 467 (100% O), 493 (×2, 71% O), 536 (100% O), 548 (×2, 78% O), 606 (65% O), 627 (70% O), 950 (100% O), 958 (×2, 59% O), 962 (100% O), 984 (×2, 59% O), 1024 (56% O), 1025 (60% O). In a polar crystal these are the transverse frequencies.", "Each element's frequency in cm⁻¹, if one of its atoms moved in every primitive cell, all in step, with the other atoms held, as a root mean square over sites and directions: Tb 157, P 709 and O 575. The root mean square of all the frequencies at Γ, with the three acoustic ones as zero, is 555 cm⁻¹."]}, "run_times": {"this_calculation": ["VASP, vdW-DF3-opt2 forces in one displaced cell for Γ phonons, 8 runs (12 atoms, 4×4×4 k-mesh): 62 s to 2.4 min each on 16 vCPUs, summing to 12 min."]}}